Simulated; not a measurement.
{"formula": "YInI6", "space_group": "C2", "property": "refractive index and optical absorption", "method": {"name": "r²SCAN+rVV10 by independent particles, moved to HSE06's gap, without excitons, local fields, phonons or spin–orbit coupling", "program": "dft", "known_error": "In our tests on 54 crystals with direct gaps over 1.2 eV, it missed the refractive index measured below the gap by 3% on average, while Abbe numbers were about a quarter too high, and absorption near the edge was often only half the measured."}, "notes": ["Local fields would lower the index and the absorption most for light polarised perpendicular to its layers. In our tests on four layered semiconductors, that index less the one within the layers was 0.2 to 0.6 too high, so a large birefringence may be half the real one, and a small one many times too small or of the wrong sign. If p, d or f levels of I form a band edge, spin–orbit coupling mixes them, which can brighten a weak or forbidden transition, though not one that parity forbids.", "The onsets share the error of HSE06's gap. In our tests on 31 oxides and halides of Zn, Cd, Ga, In, Ge, Sn or Sb, HSE06's gap was nearly always narrower than the measured one, by 0.55 eV on average.", "Coordinates of k are in the reciprocal axes of the conventional cell.", "The remaining notes are on the crystal's structure and ground state.", "The gap of a halide in r²SCAN+rVV10 is typically 25 to 35% too narrow, by our tests.", "With spin–orbit coupling a gap in r²SCAN+rVV10 is usually too narrow, so it needn't be nearer the real one than the gap without."], "caution": "Some of these results are doubtful; see the notes after them.", "structure": {"cell": {"a": 7.382, "b": 12.791, "c": 7.348, "beta": 109.2}, "sites": [["Y", "2a", 0, 0, 0], ["In", "2a", 0, 0.3328, 0], ["I", "4c", 0.2382, 0.1707, 0.2518], ["I", "4c", 0.2412, 0.3344, 0.7539], ["I", "4c", 0.2454, 0.4927, 0.2491]], "relaxed_in": "r²SCAN+rVV10", "starting_structure": "a calculated one from the Open Quantum Materials Database"}, "values": {"refractive_index_at_long_wavelengths": 2.2, "electronic_permittivity": 4.84, "refractive_index_at_589_nm": 2.37, "refractive_index_at_589_nm_by_polarisation": {"nearly perpendicular to the ab plane": 2.31, "at 4° from a": 2.4, "along b": 2.41}, "birefringence_at_long_wavelengths": 0.051, "birefringence_at_589_nm": 0.095, "abbe_number": null, "onset_of_direct_absorption_at_1_per_μm_eV": 2.59, "onset_above_band_gap_eV": 0.19, "onset_of_direct_absorption_at_10_per_μm_eV": 2.79, "direct_absorption_at_589_nm_per_μm": 0, "efficiency_of_an_ideal_solar_cell_0.5_μm_thick_by_direct_absorption_percent": 10.2}, "ground_state": {"method": "r²SCAN+rVV10", "program": "dft", "energy_above_hull_meV_per_atom": 14, "magnetic_order": "none"}, "notes_on_the_results": {"notes": ["Every transition is moved up by 0.54 eV, which makes the least direct gap 2.53 eV, as in HSE06. The band gap in HSE06 is 2.40 eV, and without phonons nothing is absorbed between the two.", "The transition across r²SCAN+rVV10's least direct gap, at a point near k = (0.3, 1, −0.33), is weak: its Kane energy 2|p|²/m is 0.05 eV, as a mean over polarisations. The first transition at that point whose mean Kane energy is 1 eV or more lies 2.32 eV higher.", "The polarisations' onsets lie close together: their spread, from where one reaches 1 per μm to where all do, is 0.06 eV.", "Up to 10 eV, the mean ε₂, smoothed by 0.1 eV, has peaks of 2.5 at 3.3 eV, 5.1 at 5.4 eV and 8.6 at 6.8 eV.", "The mean index rises by 0.2826 from 656 to 486 nm, for an Abbe number of 4.9, which doesn't count, since the crystal absorbs at or near those wavelengths.", "Sunlight (AM1.5G) offers 7.5 mA/cm² above the band gap of 2.40 eV, of which a film 500 nm thick on a mirror, with no reflection at its front, absorbs 5.3 by direct transitions. With only the radiative loss of a perfect absorber with that gap, a film's efficiency would be 10.2%.", "Spin–orbit coupling, which is left out, narrows the least direct gap by 0.32 eV, and may move the onsets by as much. A solar cell's efficiency could be far from this one."]}, "run_times": {"this_property": ["HSE06 single point with band energies (8 atoms, 3×3×3 k-mesh, bands at 8 k-points): 31 s on 16 vCPUs (Intel Xeon).", "r²SCAN+rVV10 single point with independent-particle optics (8 atoms, 60 k-points, 30-point k-mesh for the optics, 123 bands, k·p interpolation between the k-points): 3.1 min on 4 vCPUs (Intel Xeon).", "r²SCAN+rVV10 single point with independent-particle optics (8 atoms, 60 k-points, 1 k-point for the optics, 24 empty bands): 71 s on 4 vCPUs (Intel Xeon).", "Together these used 26 vCPU-minutes."]}}